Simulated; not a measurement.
{"material": "amorphous SiO₂/largely crystalline HfO₂ with an oxide layer of 50% C and 50% Y", "family": "dipole layers between amorphous silica and largely crystalline hafnia", "design": {"dopant": "Y", "codopant": "C", "share": 50}, "added_cations_1e14_per_cm2": {"C": 3.63, "Y": 3.63}, "method": "Learned potentials made this structure. NEP89 quenched the two films, and PET-MAD relaxed them, and then, with every mass set to 25 u, melted the middle of the stack at 5000 K, held it at 3200 K for 4.5 ps, cooled it to 1400 K in 9 ps and then to 100 K, and relaxed it. r²SCAN at 500 eV (PAW, Γ point, dipole correction) then relaxed it for up to 12 steps, towards 0.12 eV/Å. Atoms tagged 0 stayed where the potentials put them, and those tagged 2 moved as one body. The undoped stacks' and crystalline oxides' values were calculated beforehand in the DFT code, with the same PAW files. A threshold shift is the vacuum step of a blank, which is the same stack with a layer of HfO₂, less this stack's. In trials with C alone, no chain of bonds joined the silica to the hafnia in 12 of 16 cells. The shift of such a cell is that of two separate faces with the oxide between them, and not of a bonded gate stack. About half of the carbon was free CO₂.", "check_against_measurements": "This method missed its check: for six elements, differences between mean shifts were 0.32 V off, where 0.25 was allowed and predicting no change gives 0.44. That supports a large change's direction, and not its size. The other quantities are unchecked. No measured shift was compared for C. Measured with Y alone, in other stacks: −0.14 V for 0.1 nm of its oxide, and −0.22 V for 0.7 nm (Zheng et al., IEEE Transactions on Electron Devices, 2022).", "limits": "There is no silicon channel, gate metal or fixed charge, and the layer was put at the interface by hand. The potentials have no explicit long-range electrostatics. PET-MAD's energies favour large dipoles more than r²SCAN's do, so it probably exaggerates differences between layers. The slab's free faces can set its gap. The melt's height is fixed by an assumed volume for each oxide, which the added thickness mostly repeats.", "note": "This is one small glass. Its step scatters from glass to glass by 0.6 to 1.2 V, depending on the layer, so only the mean of many is a prediction. A state's shares are as the DFT code divides it among the atoms, and another division would give other shares.", "zero_of_the_shifts": "The blank only adds HfO₂ to HfO₂, which should shift nothing, yet its vacuum step lies 0.26 ± 0.05 V from that of the stack with no layer, for an unknown cause. So the zero of these shifts is unsure by about that much, and those from the blank were mostly more negative than the measured ones.", "threshold_shift_of_all_cells_V": {"mean": -0.481, "standard_error": 0.088, "cells": 124, "mean_from_the_stack_with_no_layer": -0.215}, "r2SCAN": {"vacuum_step_hafnia_less_silica_eV": -2.909, "slab_gap_eV": 3.282, "highest_filled_state_shares": {"O": 0.95, "Si": 0.04, "Hf": 0.0, "Y": 0.01, "C": 0.0}, "lowest_empty_state_shares": {"O": 0.39, "Si": 0.0, "Hf": 0.61, "Y": 0.0, "C": 0.0}, "threshold_shift_V": 1.619, "largest_force_left_eV_per_angstrom": 0.437, "dopants": {"C": {"effective_coordination_number": 2.49, "oxygen_bond_angstrom": 1.223, "share_of_its_oxygens_on_Si": 0.0, "share_of_its_oxygens_on_Hf": 0.2}, "Y": {"effective_coordination_number": 4.97, "oxygen_bond_angstrom": 2.246, "share_of_its_oxygens_on_Si": 0.35, "share_of_its_oxygens_on_Hf": 0.5}}, "Si_O_Si_bridges": 46, "oxygens_on_one_Si": 5, "O_O_bonds": 0}, "structure_from_the_learned_potentials": {"cell_angstrom": [10.5, 10.5, 30.0], "elements": "O Si O Si O O O Si Si Si Si O O O O O O O Si O O O O O O O O Si Si O O O Si Si Si Si O O O O O Si O Si Si O O Si O O O Si Si Si O O Si O O O O O O O O O O Si Si O O Si O O O Hf Hf O O O O Hf Hf O O Hf O O O Hf Hf O Hf O O O O O O Hf Hf Hf O Hf Hf O O O O O O O O O Hf Hf Hf O O O O Hf Hf O O O Hf O O Hf O Hf Hf O Hf O O O O Hf O O O O O O O O Y O O C O O Y O C C O Y Y O O O O C", "tags": "0001110010001000011100110010001011000011000011100001111111001111101111101221112211222212211111211122221112111111111222212222221111212121221222221111111111111111111111", "positions_angstrom": [[5.39, 8.342, 5.866], [2.246, 3.444, 5.95], [2.34, 6.485, 7.934], [3.606, 8.997, 10.95], [9.107, 5.318, 10.678], [6.633, 9.203, 12.615], [1.194, 2.421, 5.232], [0.856, 8.887, 6.449], [7.754, 4.657, 10.099], [4.861, 2.137, 6.565], [2.404, 6.354, 6.305], [0.125, 1.775, 7.558], [9.811, 9.272, 10.317], [1.341, 10.381, 6.011], [5.27, 7.155, 8.182], [6.27, 3.005, 6.577], [5.158, 4.375, 8.425], [3.116, 3.764, 9.973], [2.053, 1.123, 11.055], [5.842, 6.639, 12.952], [3.773, 2.955, 5.658], [7.704, 4.504, 8.46], [9.014, 10.254, 12.63], [3.93, 5.445, 11.567], [3.962, 6.274, 5.936], [1.108, 8.76, 8.046], [2.465, 7.992, 10.195], [6.443, 4.4, 7.429], [5.823, 9.786, 6.48], [7.312, 9.922, 5.891], [7.542, 0.018, 10.456], [1.628, 7.661, 5.71], [5.519, 5.444, 11.926], [6.381, 2.699, 11.633], [0.986, 2.712, 8.538], [5.941, 8.342, 9.037], [6.418, 5.698, 6.437], [5.719, 9.681, 8.109], [3.264, 0.068, 10.712], [0.426, 8.249, 12.54], [4.353, 1.982, 8.116], [0.433, 1.247, 6.054], [5.031, 0.62, 6.006], [8.786, 10.09, 6.444], [10.324, 9.57, 11.87], [5.055, 8.585, 10.348], [3.49, 8.522, 12.452], [1.553, 7.498, 8.948], [9.752, 8.802, 6.181], [9.444, 0.815, 5.592], [1.853, 4.984, 5.615], [2.707, 4.085, 11.627], [0.119, 5.192, 10.149], [6.49, 7.966, 13.656], [0.917, 0.278, 11.834], [5.724, 2.24, 19.064], [7.487, 10.463, 12.084], [5.282, 2.483, 10.469], [0.121, 3.906, 9.185], [8.699, 10.322, 8.059], [7.547, 8.22, 9.263], [6.495, 5.556, 10.625], [5.834, 3.944, 12.588], [0.318, 6.639, 9.474], [1.472, 1.652, 9.642], [2.088, 3.343, 7.549], [1.301, 5.04, 11.269], [8.456, 9.584, 9.488], [4.427, 3.162, 9.255], [7.7, 3.212, 10.839], [6.761, 1.375, 12.492], [5.295, 6.881, 6.58], [10.278, 4.264, 14.846], [7.705, 0.467, 24.763], [7.377, 9.217, 22.95], [7.173, 3.86, 19.397], [6.968, 0.472, 19.145], [1.042, 5.558, 19.007], [10.146, 0.472, 24.712], [4.848, 9.223, 22.754], [2.622, 5.973, 16.663], [2.087, 3.828, 18.866], [1.015, 3.967, 23.239], [2.454, 3.966, 24.765], [4.896, 7.471, 24.712], [8.851, 5.717, 24.339], [8.407, 1.863, 19.533], [7.705, 3.967, 24.768], [2.128, 2.217, 22.951], [10.119, 2.309, 20.568], [7.146, 7.606, 19.433], [3.423, 0.647, 20.603], [4.792, 2.027, 17.07], [5.974, 0.457, 21.017], [2.455, 0.466, 24.765], [9.046, 7.172, 20.026], [5.958, 7.732, 21.069], [10.034, 3.213, 16.897], [7.377, 2.218, 22.952], [3.6, 5.716, 24.34], [3.6, 9.215, 24.339], [6.265, 3.968, 23.24], [6.772, 5.715, 19.077], [10.319, 5.707, 20.647], [10.053, 9.071, 20.569], [2.127, 9.217, 22.95], [5.709, 9.232, 19.028], [6.2, 3.703, 21.107], [3.211, 6.766, 14.695], [0.835, 3.898, 21.093], [9.008, 4.204, 20.175], [6.303, 0.554, 17.21], [8.251, 9.548, 19.808], [0.543, 9.411, 18.831], [4.65, 2.321, 20.769], [1.014, 0.467, 23.24], [8.851, 2.217, 24.34], [10.146, 3.972, 24.709], [10.1, 2.224, 22.755], [0.798, 7.505, 21.106], [7.706, 7.467, 24.764], [1.015, 7.467, 23.237], [8.85, 9.217, 24.339], [2.455, 7.465, 24.763], [10.099, 9.226, 22.753], [10.099, 5.726, 22.754], [4.584, 9.267, 20.683], [7.154, 7.97, 17.391], [1.076, 2.093, 19.087], [8.402, 7.192, 16.073], [2.127, 5.716, 22.95], [2.166, 0.165, 19.109], [6.265, 7.467, 23.239], [3.017, 8.814, 19.512], [6.264, 0.466, 23.238], [3.443, 3.725, 20.19], [7.378, 5.716, 22.953], [10.146, 7.472, 24.71], [0.462, 0.433, 21.018], [3.6, 2.216, 24.341], [4.85, 2.223, 22.756], [4.895, 3.971, 24.712], [4.896, 0.468, 24.711], [4.849, 5.726, 22.755], [3.482, 0.504, 17.634], [6.511, 3.66, 17.215], [3.23, 3.423, 17.325], [2.47, 2.433, 11.928], [5.178, 9.17, 16.791], [10.225, 7.282, 16.696], [0.507, 0.262, 15.61], [9.976, 10.254, 15.705], [5.68, 5.178, 15.798], [7.976, 7.521, 14.211], [2.152, 6.922, 12.602], [3.057, 8.133, 16.494], [6.645, 4.707, 16.432], [10.134, 3.739, 15.864], [8.937, 9.752, 15.84], [1.376, 7.497, 18.006], [3.667, 4.316, 15.07], [7.831, 5.231, 16.378], [5.662, 8.451, 14.942], [4.618, 2.413, 15.244], [2.581, 4.501, 13.278], [2.98, 6.968, 15.91]]}, "structure_after_r2SCAN": {"cell_angstrom": [10.5, 10.5, 30.0], "elements": "O Si O Si O O O Si Si Si Si O O O O O O O Si O O O O O O O O Si Si O O O Si Si Si Si O O O O O Si O Si Si O O Si O O O Si Si Si O O Si O O O O O O O O O O Si Si O O Si O O O Hf Hf O O O O Hf Hf O O Hf O O O Hf Hf O Hf O O O O O O Hf Hf Hf O Hf Hf O O O O O O O O O Hf Hf Hf O O O O Hf Hf O O O Hf O O Hf O Hf Hf O Hf O O O O Hf O O O O O O O O Y O O C O O Y O C C O Y Y O O O O C", "tags": "0001110010001000011100110010001011000011000011100001111111001111101111101221112211222212211111211122221112111111111222212222221111212121221222221111111111111111111111", "positions_angstrom": [[5.39, 8.342, 5.866], [2.246, 3.444, 5.95], [2.34, 6.485, 7.934], [3.599, 8.987, 10.97], [9.088, 5.313, 10.67], [6.602, 9.2, 12.682], [1.194, 2.421, 5.232], [0.856, 8.887, 6.449], [7.747, 4.629, 10.09], [4.861, 2.137, 6.565], [2.404, 6.354, 6.305], [0.125, 1.775, 7.558], [9.799, 9.311, 10.328], [1.341, 10.381, 6.011], [5.27, 7.155, 8.182], [6.27, 3.005, 6.577], [5.158, 4.375, 8.425], [3.085, 3.749, 9.946], [2.034, 1.14, 11.072], [5.744, 6.623, 12.886], [3.773, 2.955, 5.658], [7.704, 4.504, 8.46], [8.976, 10.242, 12.656], [3.915, 5.324, 11.612], [3.962, 6.274, 5.936], [1.108, 8.76, 8.046], [2.445, 7.981, 10.225], [6.443, 4.4, 7.429], [5.823, 9.786, 6.48], [7.312, 9.922, 5.891], [7.512, -0.003, 10.469], [1.628, 7.661, 5.71], [5.503, 5.359, 11.924], [6.386, 2.674, 11.616], [0.986, 2.712, 8.538], [5.941, 8.342, 9.037], [6.418, 5.698, 6.437], [5.719, 9.681, 8.109], [3.234, 0.059, 10.777], [0.403, 8.288, 12.541], [4.353, 1.982, 8.116], [0.433, 1.247, 6.054], [5.031, 0.62, 6.006], [8.786, 10.09, 6.444], [10.301, 9.61, 11.874], [5.044, 8.593, 10.35], [3.496, 8.485, 12.474], [1.553, 7.498, 8.948], [9.752, 8.802, 6.181], [9.444, 0.815, 5.592], [1.853, 4.984, 5.615], [2.652, 4.097, 11.587], [0.088, 5.216, 10.101], [6.499, 7.865, 13.58], [0.873, 0.334, 11.862], [4.611, 2.158, 19.106], [7.461, 10.445, 12.089], [5.257, 2.497, 10.48], [0.121, 3.906, 9.185], [8.699, 10.322, 8.059], [7.544, 8.218, 9.284], [6.476, 5.504, 10.629], [5.898, 3.905, 12.606], [0.277, 6.668, 9.438], [1.468, 1.652, 9.652], [2.088, 3.343, 7.549], [1.293, 5.09, 11.187], [8.447, 9.589, 9.483], [4.412, 3.165, 9.243], [7.706, 3.172, 10.815], [6.739, 1.353, 12.496], [5.295, 6.881, 6.58], [9.556, 4.743, 14.77], [6.526, 0.375, 24.836], [6.197, 9.125, 23.022], [6.062, 3.782, 19.475], [5.852, 0.367, 19.233], [0.104, 5.526, 19.128], [8.966, 0.38, 24.785], [3.669, 9.131, 22.826], [1.581, 6.013, 16.503], [0.972, 3.728, 18.782], [-0.165, 3.875, 23.311], [1.274, 3.874, 24.837], [3.716, 7.379, 24.784], [7.671, 5.625, 24.411], [7.26, 1.777, 19.643], [6.525, 3.875, 24.84], [0.948, 2.125, 23.023], [8.976, 2.254, 20.629], [6.046, 7.494, 19.549], [2.292, 0.534, 20.773], [3.647, 1.877, 17.185], [4.843, 0.36, 21.067], [1.275, 0.374, 24.837], [7.906, 7.074, 20.223], [4.806, 7.642, 21.158], [9.903, 3.77, 16.852], [6.198, 2.126, 23.024], [2.42, 5.624, 24.412], [2.421, 9.123, 24.411], [5.085, 3.876, 23.312], [5.602, 5.628, 19.178], [9.266, 5.624, 20.698], [8.924, 8.96, 20.636], [0.947, 9.125, 23.023], [4.6, 9.1, 19.04], [5.042, 3.602, 21.18], [2.807, 6.897, 14.86], [-0.332, 3.817, 21.208], [7.931, 4.143, 20.152], [5.198, 0.421, 17.276], [7.124, 9.467, 19.927], [-0.562, 9.307, 18.937], [3.514, 2.218, 20.823], [-0.166, 0.375, 23.312], [7.671, 2.125, 24.413], [8.966, 3.88, 24.781], [8.92, 2.132, 22.827], [-0.308, 7.418, 21.19], [6.526, 7.375, 24.836], [-0.165, 7.375, 23.309], [7.671, 9.125, 24.412], [1.275, 7.373, 24.835], [8.919, 9.134, 22.825], [8.919, 5.634, 22.826], [3.474, 9.174, 20.72], [6.299, 7.865, 17.554], [-0.125, 2.049, 19.128], [7.587, 7.18, 16.111], [0.948, 5.623, 23.022], [0.964, 0.144, 19.314], [5.085, 7.375, 23.311], [1.88, 8.755, 19.606], [5.084, 0.374, 23.31], [2.227, 3.505, 20.197], [6.198, 5.624, 23.025], [8.966, 7.38, 24.782], [-0.649, 0.357, 21.084], [2.42, 2.124, 24.413], [3.67, 2.131, 22.828], [3.715, 3.879, 24.784], [3.716, 0.376, 24.783], [3.669, 5.634, 22.827], [2.179, 0.668, 17.85], [5.71, 3.595, 17.309], [2.346, 3.519, 17.404], [2.458, 2.459, 11.942], [4.618, 8.91, 16.64], [9.32, 7.27, 16.921], [-0.234, 0.041, 15.726], [9.195, 10.114, 15.798], [4.946, 5.138, 15.892], [7.915, 7.302, 14.17], [2.069, 6.937, 12.562], [2.414, 8.049, 16.746], [5.892, 4.653, 16.563], [9.715, 4.277, 15.808], [8.105, 9.707, 15.912], [0.544, 7.468, 18.148], [2.954, 4.308, 15.194], [7.068, 5.194, 16.546], [5.793, 8.203, 15.029], [3.639, 2.314, 15.363], [2.353, 4.589, 13.242], [2.26, 6.987, 15.996]]}, "run_times": ["melt and quench of 2 cells with the learned potential PET-MAD, 64 runs (166 atoms): 2,106 to 6,745 s each on 4 vCPUs (AMD EPYC, Intel Xeon).", "r²SCAN relaxation, 125 runs (166 atoms): 161 to 999 s each on 16 vCPUs (AMD EPYC, Intel Xeon).", "HSE06 single point, 4 runs (166 atoms): 435 to 1,223 s each on 16 vCPUs (AMD EPYC, Intel Xeon)."]}